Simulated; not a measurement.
{"formula": "SrY2Si3O10", "space_group": "P-1", "property": "point defect", "of": {"defect": "Sr vacancy"}, "method": {"name": "r²SCAN supercell at one k-point, searched from several starting structures in PBEsol, corrected for its size, and set against HSE06's band edges", "program": "VASP 6.6.1, with our DFT code for the band edges and the permittivity, and pydefect 0.10.1 for the correction", "known_error": "This sort of defect wasn't checked systematically, but donors' levels deeper than 0.1 eV were 0.4 eV from measured ones on average, and anion vacancies' 0.6 eV, and localised holes were up to 0.8 eV too deep; formation energies were 0.5 eV off for Schottky and Frenkel pairs, nearly all in halides, and a like calculation of neutral oxygen vacancies was 0.8 eV off."}, "notes": ["Charges from +2 to −2 were calculated, in a supercell of 64 atoms whose images lie 9.5 Å apart. There, at one mean-value k-point, away from Γ, VASP relaxed 49 defect structures with PBEsol, and then, with r²SCAN, the best at each charge that the defect held. A relaxation stops, often at its first step in the second functional, once it is predicted to gain under 4 meV more in the first or 8 meV in the second, and that gain is counted. One that runs out of steps may have up to 50 meV left. The size correction (after Kumagai and Oba) uses a static permittivity of 8.7 to 11.2 by axis.", "At a charge of 0 or above, the vacancy's holes can bond the anions around it in many ways. So further starting structures brought those anions together, or moved one towards the empty site. The most promising new structures, if any, were also relaxed in r²SCAN, and count where it finds them clearly lower. A still lower one isn't ruled out.", "The remaining notes are on the crystal's structure and ground state.", "The gap in r²SCAN is typically 20 to 30% too narrow, by our tests."], "caution": "Some of these results are doubtful; see the notes after them.", "structure": {"cell": {"a": 6.763, "b": 6.901, "c": 9.281, "alpha": 72.31, "beta": 86.39, "gamma": 88.05}, "sites": [["Sr", "2i", 0.0977, 0.4057, 0.3179], ["Y", "2i", 0.3406, 0.237, 0.6903], ["Y", "2i", 0.3609, 0.7458, 0.9927], ["Si", "2i", 0.1651, 0.8583, 0.3319], ["Si", "2i", 0.1726, 0.2272, 0.0412], ["Si", "2i", 0.3791, 0.755, 0.6273], ["O", "2i", 0.0303, 0.2781, 0.618], ["O", "2i", 0.0329, 0.7088, 0.0371], ["O", "2i", 0.1153, 0.0855, 0.2195], ["O", "2i", 0.2397, 0.8859, 0.4883], ["O", "2i", 0.2698, 0.5445, 0.7169], ["O", "2i", 0.3184, 0.3994, 0.0656], ["O", "2i", 0.3226, 0.1029, 0.9546], ["O", "2i", 0.3308, 0.7427, 0.2506], ["O", "2i", 0.3862, 0.8945, 0.7404], ["O", "2i", 0.4116, 0.2929, 0.4482]], "relaxed_in": "r²SCAN", "starting_structure": "a measured one from the Crystallography Open Database"}, "values": {"host_band_gap_eV": 6.82, "stable_charges": null, "transition_levels": [{"charges": "+2/+1", "above_valence_band_eV": 0.9, "below_conduction_band_eV": 5.92}, {"charges": "+1/0", "above_valence_band_eV": null, "below_conduction_band_eV": null}, {"charges": "0/-1", "above_valence_band_eV": null, "below_conduction_band_eV": null}, {"charges": "-1/-2", "above_valence_band_eV": 1.86, "below_conduction_band_eV": 4.95, "kind": "hole localised at the defect"}], "formation_energy_with_fermi_level_at_valence_band_top_eV": {"+2": 2.62, "+1": 3.52, "0": null, "-1": 5.56, "-2": 7.43}, "formation_energy_with_fermi_level_in_mid_gap_eV": 0.61, "growth_for_these_energies": {"favours_the_defect": "most", "chemical_potentials_from_elements_at_0_K_eV": {"Sr": -6.27}, "in_equilibrium_with": ["O₂ gas at 1000 K and 1 bar", "solid Y₂Si₂O₇ from the Materials Project", "solid SiO₂ from the Materials Project"]}, "opposite_growth": {"chemical_potentials_from_elements_at_0_K_eV": {"Sr": -2.36}, "in_equilibrium_with": ["elemental Si", "solid SrSiO₃ from the Materials Project", "solid SrY₄Si₃O₁₃ (structure by analogy)"], "adds_to_formation_energy_eV": 3.91}, "unpaired_electrons": {"+2": 0, "+1": 1, "0": 0, "-1": 1, "-2": 0}, "capture_of_a_carrier": {"charge_before": -1, "captures": "electron", "zero_phonon_line_eV": 4.95, "relaxation_energy_eV": 1.4, "mean_phonon_energy_meV": 69, "huang_rhys_factor": 20.3, "classical_barrier_to_nonradiative_capture_eV": 2.24, "emission_peak_if_radiative_eV": 3.55, "emission_width_at_300_K_eV": 0.79}}, "ground_state": {"method": "r²SCAN", "program": "our DFT code", "energy_above_hull_meV_per_atom": 0, "magnetic_order": "none"}, "notes_on_the_results": {"notes": ["Aligned by the mean electrostatic potential, HSE06's valence-band top lies 0.81 eV below r²SCAN's, and its conduction-band bottom 0.26 eV above r²SCAN's, whose gap is 5.74 eV with the supercell's settings. Unless it is said below, a deep level stays put while those edges move, so its depth changes by that edge's shift.", "The charges' crossing (+1/−2) lies 1.30 eV above the valence-band top. At the level (−1/−2) the hole is localised on a single O (one with 1 Si, 1 Sr and 1 Y neighbours). Its energy is taken from the orbital that it empties, in the distorted cell with that orbital filled, since r²SCAN would spread it out, and moves with the valence-band top from r²SCAN to HSE06.", "At a charge of −2, its 8 nearest O (at first 2.49 to 2.85 Å away) move by up to 0.4 Å outwards. At a charge of +1, with one unpaired electron and 68% of the atoms' spin on one O, one O atom nearby moves 1.7 Å, and then has 1 O at 1.38 Å. At a charge of +2, one O atom nearby moves 1.9 Å, and then has 2 O at 1.46 Å. At a charge of −1 the defect has the localised hole. 78% of its orbital is on one O, with 10% on another O nearby. The first O's bond to Si, of 1.61 Å, lengthens by 0.07 Å, its bond to Y, of 2.24 Å, lengthens by 0.24 Å, and its bond to Sr, of 2.80 Å, lengthens by 0.13 Å.", "At a charge of −1 the defect can capture an electron from the conduction-band bottom, which frees 4.95 eV. The atoms then move, by 2.8 amu^½ Å in mass-weighted distance, and give 1.40 eV to phonons, so the emission peaks at 3.55 eV. Of that relaxation, 0.44 eV is the correction for the cell's size, mostly for the ions' polarisation beyond it. The motion and its forces are only those within the cell. By the forces that set off that motion, the phonons' mean energy is 69 meV, and so the Huang–Rhys factor is 20. That makes the band 0.73 eV wide at half its height in the cold, and 0.79 eV at 300 K. The two states' parabolas cross 2.2 eV up, which is the classical barrier to capture without light. Any error in HSE06's gap passes into these energies. Stiff modes rule the phonons' mean energy, so the Huang–Rhys factor is a lower bound. The electron is taken from its band's edge, though by this method it first traps itself in this crystal, by 0.49 eV, which would lower the zero-phonon line by as much. In our tests in GaN, this method's emission peaks were 0.15 to 0.9 eV too low.", "The closed shell at a charge of 0 came out unstable beside a stable open one, from whose structure it wasn't started. So a lower form or spin of it may have been missed, and its energy and levels aren't settled. By this method a hole also traps itself in the perfect crystal, by 1.02 eV, so no more than the rest of its depth binds it to the defect.", "These numbers aren't settled, and are only for information. The charges that came out stable are +2, +1, −1 and −2. With the Fermi level at the valence-band top, the formation energy came out at 5.45 eV at a charge of 0. Counted from the valence-band top, the runs put the level (+1/−1) at 1.02 eV.", "O₂ is taken as no richer than at 1000 K and 1 bar, and all else is at 0 K. With the Fermi level less than 3.10 eV below the conduction-band bottom its energy is below zero, so it would form until it had pushed the Fermi level back.", "By this method, the last hole at a charge of +2 is bound hardly more deeply, if at all, than one that traps itself in the perfect crystal, which gains 1.02 eV with its self-interaction avoided. So it may belong or pass to the host, and that charge may not be stable. Its structure at a charge of 0 isn't described here, and may differ by bonds that are broken or made. Only the nearest neighbours are listed, so longer bonds may be left out. HSE06 often makes so wide a gap too narrow, by a few tenths of an eV or, in the widest, by over 2 eV, so levels may lie further from one edge or both than is given, and one just inside the true gap may be missed. The edges' error also passes into the formation energies of charged states, and of those with a shallow or localised carrier."]}, "run_times": {"this_property": ["Our DFT code, r²SCAN single point (32 atoms, 24 k-points): 6 s on 16 vCPUs (AMD EPYC).", "Our DFT code, HSE06 single point with band energies (32 atoms, 18 k-points, bands at 1 k-point): 2.8 min on 16 vCPUs (AMD EPYC).", "Our DFT code, r²SCAN single point with band energies (32 atoms, 54 k-points, bands at 4 k-points): 13 s on 16 vCPUs (Intel Xeon).", "Our DFT code, r²SCAN DFPT Γ-point phonons, permittivity and Born charges with their ground state (32 atoms, 24 k-points, further k-points of its own for the field's response): 86 s on 16 vCPUs (AMD EPYC).", "pydefect, finite-size charge corrections, 38 runs: 2 to 5 s each on 4 vCPUs, summing to 92 s.", "Its runs, timed or not, include those on the perfect crystal, and any on an element, but not those behind its hull of competing phases."]}}